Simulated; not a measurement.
{"material": "CaZrO₃/Ba₀.₅Sr₀.₅TiO₃ on CaZrO₃(001)", "family": "junctions of perovskite oxides", "design": {"substrate": "CaZrO3", "face": "001", "first": "CaZrO3", "second": "Ba0.5Sr0.5TiO3"}, "junction": "CaZrO₃/Ba₀.₅Sr₀.₅TiO₃ on CaZrO₃(001)", "structure": "perovskite", "substrate": "CaZrO₃", "face": "(001)", "method": {"program": "dft", "version": "0.2.0 for most permittivities and relaxations of superlattices", "settings": "PAW at 520 eV. Each layer is relaxed in r²SCAN as a strained bulk crystal. Its band edges are those of a dielectric-dependent hybrid, which is PBE0 with its share of exact exchange set once to the inverse of the layer's electronic permittivity in r²SCAN. r²SCAN adds the shifts from a finer k-mesh and from spin–orbit coupling. The potentials at the atoms of an r²SCAN superlattice line up the two layers, whose middles are held while the interfaces relax, and the barriers are the mean of its two interfaces'."}, "check_against_measurements": {"summary": "The barrier for holes was compared with five measured junctions (Schafranek et al., 2011; Treske et al., 2015; Baniecki et al., 2017; Kim et al., 2019; Hoffmann et al., 2026), which are too few for a verdict. Two of the five are photoemission values that their authors think 0.3 and 0.4 eV too small, and two more junctions were left out since laboratories disagree. Its mean error was 0.58 eV in a value, more than the measured values' mean size of 0.34 eV, and 0.43 eV in a change between two junctions, which beats predicting no change (0.73 eV) only through one of the five. Two barriers calculated as 1.1 eV were measured as 0.16 and 0.30 eV, and one calculated as −0.54 eV as 0.15 eV. HSE06, which hadn't been chosen beforehand, did better on the same five, with 0.37 eV in a value and 0.16 eV in a change. The barrier for electrons did worse than predicting no change, with a mean error of 1.2 eV on six junctions, whose values were derived from valence offsets and gaps, or from tunnelling fits that their authors call underestimates (Kim et al., 2017 and 2019; Cho et al., 2021). Alloys and the gaps are unchecked.", "properties": {"barrier for holes": {"bar": "missed, with too few cases, an error in a change of 0.43 eV, against a bar of 0.35 and 0.73 for predicting no change, and an error in a value of 0.58 eV, against a bar of 0.17", "least_change_taken_as_resolved": "0.75 eV"}}, "failed": {"barrier for electrons": "an error in a change of 0.83 eV, against a bar of 0.13 and 0.27 for predicting no change"}}, "warnings": "An alloy is one small ordered cell, the interfaces are undoped, and the atoms don't vibrate. Whether a layer could be grown, or would relax its strain, separate or take another structure, is untested. Each bulk layer keeps a centre of inversion, so a ferroelectric is calculated unpolarised. The superlattice's free planes can polarise. In five junctions with a titanate, barring their moves in the plane changed the r²SCAN line-up by up to 0.05 eV. Relaxed in the DFT code's r²SCAN, eleven alloys' lattice constants lay from 0.1% below to 0.8% above the interpolated ones, so an alloy's strains can be out by that much. Two B cations in equal amounts are in rock-salt order, whose gap may be far from a random alloy's. The layers share an AO plane at one interface and a BO₂ plane at the other, and the barriers are the mean of the two. Those planes leave no charge even where the cations' valences differ, so any electron gas is left out.", "definitions": "The barrier for electrons is the second layer's conduction edge less the first's, and that for holes is the first's valence edge less the second's. Of the four methods, the last is the result, and the only one that the check against measurements speaks of. The substrate only sets the lattice in the plane. Strain is positive under tension, against a lattice that in an alloy is interpolated linearly between calculated ones.", "barriers_from_the_first_layer_into_the_second_eV": {"r²SCAN": {"electrons": -1.945, "holes": -0.432}, "HSE06": {"electrons": -1.914, "holes": -0.461}, "dielectric-dependent hybrid": {"electrons": -2.136, "holes": -0.828}, "that hybrid with spin–orbit coupling": {"electrons": -2.138, "holes": -0.822}}, "calculated_alignment": "straddling (type I)", "layers": [{"material": "CaZrO₃", "is_an_ordered_model_of_an_alloy": false, "strains_along_the_cell_vectors_in_the_plane_percent": [0.0, 0.0], "principal_strains_in_the_plane_percent": [-0.0, -0.0], "strain_along_the_growth_percent": -0.02, "mean_bonds_A": {"Zr–O": 2.099}, "mean_B_O_B_angles_degrees": {"in the plane": 146.1, "across the plane": 144.3}, "electronic_permittivity_r2scan": 4.26, "share_of_exact_exchange": 0.235, "orbitals_of_the_edges_r2scan": {"valence": {"O 2p": 0.99, "Zr 4p": 0.01}, "conduction": {"O 2p": 0.031, "Zr 4d": 0.968}}, "gap_eV": {"r²SCAN": 4.497, "HSE06": 5.56, "dielectric-dependent hybrid": 6.168, "that hybrid with spin–orbit coupling": 6.155}, "structure_before_relaxing_A": {"symbols": ["O", "O", "O", "O", "O", "O", "O", "O", "O", "O", "O", "O", "Zr", "Zr", "Zr", "Zr", "Ca", "Ca", "Ca", "Ca"], "cell": [[5.671, 0.0, 0.0], [0.0, 5.671, 0.0], [0.0, 0.0, 8.02]], "positions": [[1.275975, 1.559525, -0.2005], [4.111475, 1.275975, 0.2005], [1.559525, 4.395025, -0.2005], [4.395025, 4.111475, 0.2005], [0.28355, 0.0, 2.005], [2.55195, 2.8355, 2.005], [1.275975, 1.559525, 4.2105], [4.111475, 1.275975, 3.8095], [1.559525, 4.395025, 4.2105], [4.395025, 4.111475, 3.8095], [-0.28355, 0.0, 6.015], [3.11905, 2.8355, 6.015], [0.0, 0.0, 0.0], [2.8355, 2.8355, 0.0], [0.0, 0.0, 4.01], [2.8355, 2.8355, 4.01], [2.8355, 0.0, 2.005], [0.0, 2.8355, 2.005], [2.8355, 0.0, 6.015], [0.0, 2.8355, 6.015]]}, "structure_after_relaxing_A": {"symbols": ["O", "O", "O", "O", "O", "O", "O", "O", "O", "O", "O", "O", "Zr", "Zr", "Zr", "Zr", "Ca", "Ca", "Ca", "Ca"], "cell": [[5.671, 0.0, 0.0], [0.0, 5.671, 0.0], [0.0, 0.0, 8.018091]], "positions": [[1.128148, 1.7058, 7.564826], [3.963648, 1.1297, 0.453265], [1.707352, 4.5413, 7.564826], [4.542852, 3.9652, 0.453265], [0.603674, 0.229431, 2.004523], [2.231826, 3.064931, 2.004523], [1.128148, 1.7058, 4.46231], [3.963648, 1.1297, 3.555781], [1.707352, 4.5413, 4.46231], [4.542852, 3.9652, 3.555781], [5.067326, -0.229431, 6.013568], [3.439174, 2.606069, 6.013568], [0.0, 0.0, -0.0], [2.8355, 2.8355, -0.0], [0.0, 0.0, 4.009045], [2.8355, 2.8355, 4.009045], [2.89674, -0.261351, 2.004523], [-0.06124, 2.574149, 2.004523], [2.77426, 0.261351, 6.013568], [0.06124, 3.096851, 6.013568]]}}, {"material": "Ba₀.₅Sr₀.₅TiO₃", "is_an_ordered_model_of_an_alloy": true, "strains_along_the_cell_vectors_in_the_plane_percent": [1.52, 1.52], "principal_strains_in_the_plane_percent": [1.52, 1.52], "strain_along_the_growth_percent": -1.0, "mean_bonds_A": {"Ti–O": 1.989}, "mean_B_O_B_angles_degrees": {"in the plane": 178.2, "across the plane": 179.9}, "electronic_permittivity_r2scan": 5.88, "share_of_exact_exchange": 0.17, "orbitals_of_the_edges_r2scan": {"valence": {"O 2p": 0.999}, "conduction": {"Ti 3d": 0.999}}, "gap_eV": {"r²SCAN": 2.12, "HSE06": 3.185, "dielectric-dependent hybrid": 3.204, "that hybrid with spin–orbit coupling": 3.195}, "structure_before_relaxing_A": {"symbols": ["O", "O", "O", "O", "O", "O", "O", "O", "O", "O", "O", "O", "Ti", "Ti", "Ti", "Ti", "Ba", "Sr", "Ba", "Sr"], "cell": [[5.671, 0.0, 0.0], [0.0, 5.671, 0.0], [0.0, 0.0, 7.82874]], "positions": [[1.275975, 1.559525, -0.195713], [4.111475, 1.275975, 0.195713], [1.559525, 4.395025, -0.195713], [4.395025, 4.111475, 0.195713], [0.283557, 0.0, 1.957185], [2.551943, 2.8355, 1.957185], [1.275975, 1.559525, 4.110083], [4.111475, 1.275975, 3.718656], [1.559525, 4.395025, 4.110083], [4.395025, 4.111475, 3.718656], [-0.283557, 0.0, 5.871555], [3.119057, 2.8355, 5.871555], [0.0, 0.0, 0.0], [2.8355, 2.8355, 0.0], [0.0, 0.0, 3.91437], [2.8355, 2.8355, 3.91437], [2.8355, 0.0, 1.957185], [0.0, 2.8355, 1.957185], [2.8355, 0.0, 5.871555], [0.0, 2.8355, 5.871555]]}, "structure_after_relaxing_A": {"symbols": ["O", "O", "O", "O", "O", "O", "O", "O", "O", "O", "O", "O", "Ti", "Ti", "Ti", "Ti", "Ba", "Sr", "Ba", "Sr"], "cell": [[5.671, 0.0, 0.0], [0.0, 5.671, 0.0], [0.0, 0.0, 7.821068]], "positions": [[1.395413, 1.440091, 7.819795], [4.276015, 1.440485, 0.001676], [1.394985, 4.230515, 7.819392], [4.275587, 4.230909, 0.001273], [0.002024, 5.5e-05, 1.955267], [2.832957, 2.835685, 1.955267], [1.395413, 1.440091, 3.911807], [4.276015, 1.440485, 3.908858], [1.394985, 4.230515, 3.91221], [4.275587, 4.230909, 3.909261], [5.668976, -5.5e-05, 5.865801], [2.838043, 2.835315, 5.865801], [0.0, -0.0, 0.0], [2.8355, 2.8355, 0.0], [0.0, -0.0, 3.910534], [2.8355, 2.8355, 3.910534], [2.835571, 1.3e-05, 1.955267], [0.000539, 2.835863, 1.955267], [2.835429, -1.3e-05, 5.865801], [-0.000539, 2.835137, 5.865801]]}}], "superlattice": {"thicknesses_A": {"Ba₀.₅Sr₀.₅TiO₃": 21.5, "CaZrO₃": 26.1}, "atoms_held": [1, 3, 6, 8, 11, 14, 17, 20, 23, 26, 29, 31, 34, 36, 39, 42, 45, 48, 51, 53, 56, 59, 63, 66, 70, 73, 76, 79, 82, 85, 89, 92, 95, 98, 102, 105, 108, 111, 115, 118], "structure_before_relaxing_A": {"symbols": ["O", "O", "O", "O", "O", "O", "O", "O", "O", "O", "O", "O", "O", "O", "O", "O", "O", "O", "O", "O", "O", "O", "O", "O", "O", "O", "O", "O", "O", "O", "O", "O", "O", "Ti", "Ti", "Ti", "Ti", "Ti", "Ti", "Ti", "Ti", "Ti", "Ti", "Ti", "Ba", "Ba", "Ba", "Sr", "Sr", "Sr", "Ba", "Ba", "Sr", "Sr", "Sr", "O", "O", "O", "O", "O", "O", "O", "O", "O", "O", "O", "O", "O", "O", "O", "O", "O", "O", "O", "O", "O", "O", "O", "O", "O", "O", "O", "O", "O", "O", "O", "O", "O", "O", "O", "O", "O", "O", "O", "Zr", "Zr", "Zr", "Zr", "Zr", "Zr", "Zr", "Zr", "Zr", "Zr", "Zr", "Zr", "Zr", "Ca", "Ca", "Ca", "Ca", "Ca", "Ca", "Ca", "Ca", "Ca", "Ca", "Ca", "Ca", "Ca"], "cell": [[5.671, 0.0, 0.0], [0.0, 5.671, 0.0], [0.0, 0.0, 47.566733]], "positions": [[1.395413, 1.440091, 47.56546], [1.395413, 1.440091, 7.819795], [1.395413, 1.440091, 15.640863], [4.276015, 1.440485, 7.822744], [4.276015, 1.440485, 15.643812], [1.394985, 4.230515, 47.565057], [1.394985, 4.230515, 7.819392], [1.394985, 4.230515, 15.64046], [4.275587, 4.230909, 7.822341], [4.275587, 4.230909, 15.643409], [0.002024, 5.5e-05, 1.955267], [0.002024, 5.5e-05, 9.776335], [0.002024, 5.5e-05, 17.597403], [2.832957, 2.835685, 1.955267], [2.832957, 2.835685, 9.776335], [2.832957, 2.835685, 17.597403], [1.395413, 1.440091, 3.911807], [1.395413, 1.440091, 11.732875], [1.395413, 1.440091, 19.553943], [4.276015, 1.440485, 3.908858], [4.276015, 1.440485, 11.729926], [4.276015, 1.440485, 19.550994], [1.394985, 4.230515, 3.91221], [1.394985, 4.230515, 11.733278], [1.394985, 4.230515, 19.554346], [4.275587, 4.230909, 3.909261], [4.275587, 4.230909, 11.730329], [4.275587, 4.230909, 19.551397], [5.668976, 5.670945, 5.865801], [5.668976, 5.670945, 13.686869], [2.838043, 2.835315, 5.865801], [2.838043, 2.835315, 13.686869], [2.838043, 2.835315, 21.507937], [0.0, 0.0, 0.0], [0.0, 0.0, 7.821068], [0.0, 0.0, 15.642136], [2.8355, 2.8355, 7.821068], [2.8355, 2.8355, 15.642136], [0.0, 0.0, 3.910534], [0.0, 0.0, 11.731602], [0.0, 0.0, 19.55267], [2.8355, 2.8355, 3.910534], [2.8355, 2.8355, 11.731602], [2.8355, 2.8355, 19.55267], [2.835571, 1.3e-05, 1.955267], [2.835571, 1.3e-05, 9.776335], [2.835571, 1.3e-05, 17.597403], [0.000539, 2.835863, 1.955267], [0.000539, 2.835863, 9.776335], [0.000539, 2.835863, 17.597403], [2.835429, 5.670987, 5.865801], [2.835429, 5.670987, 13.686869], [5.670461, 2.835137, 5.865801], [5.670461, 2.835137, 13.686869], [5.670461, 2.835137, 21.507937], [1.128148, 1.7058, 23.059195], [1.128148, 1.7058, 31.077286], [1.128148, 1.7058, 39.095377], [3.963648, 1.1297, 23.965725], [3.963648, 1.1297, 31.983816], [3.963648, 1.1297, 40.001907], [3.963648, 1.1297, 0.453265], [1.707352, 4.5413, 23.059195], [1.707352, 4.5413, 31.077286], [1.707352, 4.5413, 39.095377], [4.542852, 3.9652, 23.965725], [4.542852, 3.9652, 31.983816], [4.542852, 3.9652, 40.001907], [4.542852, 3.9652, 0.453265], [0.603674, 0.229431, 25.516983], [0.603674, 0.229431, 33.535074], [0.603674, 0.229431, 41.553165], [2.231826, 3.064931, 25.516983], [2.231826, 3.064931, 33.535074], [2.231826, 3.064931, 41.553165], [1.128148, 1.7058, 27.97477], [1.128148, 1.7058, 35.992861], [1.128148, 1.7058, 44.010952], [3.963648, 1.1297, 27.068241], [3.963648, 1.1297, 35.086332], [3.963648, 1.1297, 43.104423], [1.707352, 4.5413, 27.97477], [1.707352, 4.5413, 35.992861], [1.707352, 4.5413, 44.010952], [4.542852, 3.9652, 27.068241], [4.542852, 3.9652, 35.086332], [4.542852, 3.9652, 43.104423], [5.067326, 5.441569, 21.507937], [5.067326, 5.441569, 29.526028], [5.067326, 5.441569, 37.544119], [5.067326, 5.441569, 45.56221], [3.439174, 2.606069, 29.526028], [3.439174, 2.606069, 37.544119], [3.439174, 2.606069, 45.56221], [0.0, 0.0, 23.51246], [0.0, 0.0, 31.530551], [0.0, 0.0, 39.548642], [2.8355, 2.8355, 23.51246], [2.8355, 2.8355, 31.530551], [2.8355, 2.8355, 39.548642], [2.8355, 2.8355, 0.0], [0.0, 0.0, 27.521505], [0.0, 0.0, 35.539596], [0.0, 0.0, 43.557687], [2.8355, 2.8355, 27.521505], [2.8355, 2.8355, 35.539596], [2.8355, 2.8355, 43.557687], [2.89674, 5.409649, 25.516983], [2.89674, 5.409649, 33.535074], [2.89674, 5.409649, 41.553165], [5.60976, 2.574149, 25.516983], [5.60976, 2.574149, 33.535074], [5.60976, 2.574149, 41.553165], [2.77426, 0.261351, 21.507937], [2.77426, 0.261351, 29.526028], [2.77426, 0.261351, 37.544119], [2.77426, 0.261351, 45.56221], [0.06124, 3.096851, 29.526028], [0.06124, 3.096851, 37.544119], [0.06124, 3.096851, 45.56221]]}, "structure_after_relaxing_A": {"symbols": ["O", "O", "O", "O", "O", "O", "O", "O", "O", "O", "O", "O", "O", "O", "O", "O", "O", "O", "O", "O", "O", "O", "O", "O", "O", "O", "O", "O", "O", "O", "O", "O", "O", "Ti", "Ti", "Ti", "Ti", "Ti", "Ti", "Ti", "Ti", "Ti", "Ti", "Ti", "Ba", "Ba", "Ba", "Sr", "Sr", "Sr", "Ba", "Ba", "Sr", "Sr", "Sr", "O", "O", "O", "O", "O", "O", "O", "O", "O", "O", "O", "O", "O", "O", "O", "O", "O", "O", "O", "O", "O", "O", "O", "O", "O", "O", "O", "O", "O", "O", "O", "O", "O", "O", "O", "O", "O", "O", "O", "Zr", "Zr", "Zr", "Zr", "Zr", "Zr", "Zr", "Zr", "Zr", "Zr", "Zr", "Zr", "Zr", "Ca", "Ca", "Ca", "Ca", "Ca", "Ca", "Ca", "Ca", "Ca", "Ca", "Ca", "Ca", "Ca"], "cell": [[5.671, 0.0, 0.0], [0.0, 5.671, 0.0], [0.0, 0.0, 47.566733]], "positions": [[1.240632, 1.519202, 47.220178], [1.395413, 1.440091, 7.819795], [1.373943, 1.389953, 15.624626], [4.276015, 1.440485, 7.822744], [4.298481, 1.395039, 15.689448], [1.586824, 4.461867, 47.164188], [1.394985, 4.230515, 7.819392], [1.398196, 4.175483, 15.6045], [4.275587, 4.230909, 7.822341], [4.236026, 4.176626, 15.678514], [0.13443, -0.01824, 1.94955], [0.002024, 5.5e-05, 9.776335], [0.083803, -0.092129, 17.603591], [2.653962, 2.801957, 1.977842], [2.832957, 2.835685, 9.776335], [2.702226, 2.811839, 17.61127], [1.384097, 1.376101, 3.975073], [1.395413, 1.440091, 11.732875], [1.40765, 1.351064, 19.723832], [4.298312, 1.3907, 3.861909], [4.276015, 1.440485, 11.729926], [4.324344, 1.410007, 19.400101], [1.388369, 4.160849, 3.975723], [1.394985, 4.230515, 11.733278], [1.495905, 4.230467, 19.747393], [4.226658, 4.171351, 3.858335], [4.275587, 4.230909, 11.730329], [4.267427, 4.188429, 19.457036], [5.640842, 5.632992, 5.873927], [5.668976, 5.670945, 13.686869], [2.866765, 2.812734, 5.876578], [2.838043, 2.835315, 13.686869], [3.136212, 2.620622, 21.456462], [-0.064023, 0.043871, -0.12733], [0.0, 0.0, 7.821068], [0.005519, 0.122313, 15.655073], [2.8355, 2.8355, 7.821068], [2.812881, 2.947699, 15.653757], [0.012863, 0.111424, 3.882599], [0.0, 0.0, 11.731602], [-0.021483, 0.145983, 19.577069], [2.807527, 2.933378, 3.930496], [2.8355, 2.8355, 11.731602], [2.872768, 2.975241, 19.579881], [2.827574, 0.002117, 1.976376], [2.835571, 1.3e-05, 9.776335], [2.82684, 0.050365, 17.601721], [-0.002028, 2.851731, 2.054836], [0.000539, 2.835863, 9.776335], [0.000601, 2.935653, 17.558166], [2.83929, 5.687566, 5.883144], [2.835429, 5.670987, 13.686869], [5.657703, 2.873367, 5.905755], [5.670461, 2.835137, 13.686869], [5.672694, 2.962236, 21.387508], [1.066494, 1.792927, 23.258394], [1.128148, 1.7058, 31.077286], [1.135241, 1.704424, 39.078826], [3.991588, 1.163389, 23.903064], [3.963648, 1.1297, 31.983816], [3.973441, 1.147301, 40.00463], [4.174408, 1.199958, 0.097199], [1.814053, 4.645528, 23.067448], [1.707352, 4.5413, 31.077286], [1.700341, 4.541762, 39.079884], [4.560958, 3.983125, 23.888257], [4.542852, 3.9652, 31.983816], [4.533736, 3.982494, 40.006624], [4.548436, 4.06078, 0.150622], [0.613842, 0.198561, 25.527416], [0.603674, 0.229431, 33.535074], [0.622252, 0.251558, 41.546223], [2.249878, 3.10401, 25.522468], [2.231826, 3.064931, 33.535074], [2.207928, 3.08121, 41.531791], [1.151709, 1.694901, 27.974779], [1.128148, 1.7058, 35.992861], [1.096446, 1.764374, 44.007772], [3.977867, 1.13866, 27.045337], [3.963648, 1.1297, 35.086332], [3.982103, 1.167405, 43.087687], [1.700797, 4.527126, 28.003042], [1.707352, 4.5413, 35.992861], [1.752954, 4.604961, 43.976455], [4.55484, 3.967115, 27.055096], [4.542852, 3.9652, 35.086332], [4.527165, 4.014998, 43.094357], [5.271325, 5.620291, 21.462889], [5.06244, 5.443908, 29.526396], [5.067326, 5.441569, 37.544119], [5.174823, 5.494915, 45.575694], [3.451204, 2.606519, 29.526239], [3.439174, 2.606069, 37.544119], [3.396662, 2.638517, 45.498559], [0.065807, -0.005826, 23.527547], [0.0, 0.0, 31.530551], [0.0039, 0.00796, 39.543709], [2.808638, 2.839899, 23.534907], [2.8355, 2.8355, 31.530551], [2.832158, 2.843145, 39.538142], [2.868862, 2.894828, -0.10116], [0.005766, 0.001218, 27.52709], [0.0, 0.0, 35.539596], [0.027025, 0.015724, 43.537373], [2.852047, 2.847104, 27.526118], [2.8355, 2.8355, 35.539596], [2.810941, 2.848632, 43.514949], [2.925772, 5.433347, 25.471985], [2.89674, 5.409649, 33.535074], [2.917473, 5.420604, 41.559475], [5.623365, 2.570795, 25.472894], [5.60976, 2.574149, 33.535074], [5.58654, 2.585471, 41.560055], [2.880265, 0.193814, 21.354422], [2.770583, 0.265569, 29.527524], [2.77426, 0.261351, 37.544119], [2.792857, 0.251358, 45.59741], [0.076646, 3.099059, 29.517733], [0.06124, 3.096851, 37.544119], [0.03054, 3.079443, 45.660507]]}}, "run_times": ["r²SCAN relaxation of a strained layer in the DFT code, 4 runs (20 atoms): 23 to 69 s each on 16 vCPUs (AMD EPYC, Intel Xeon).", "r²SCAN bands and permittivity of a strained layer in the DFT code, 2 runs (20 atoms): 109 to 131 s each on 16 vCPUs (AMD EPYC, Intel Xeon).", "r²SCAN, HSE06, dielectric-dependent hybrid and spin–orbit levels of a strained layer in the DFT code, 2 runs (20 atoms): 105 to 189 s each on 16 vCPUs (AMD EPYC, Intel Xeon).", "r²SCAN relaxation of the superlattice (120 atoms): 246 s on 16 vCPUs (Intel Xeon)."]}